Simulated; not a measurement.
{"formula": "C9H18Cl2N6OS", "space_group": "P-1", "property": "band gap", "method": {"name": "HSE06, without phonons or spin–orbit coupling, but for the values that name the coupling", "program": "dft", "known_error": ""}, "notes": ["HSE06's band edges were sought on its k-mesh, at points where the ground state's bands lie at or near their edges, and where its own levels pointed to a narrower gap. So a place that symmetry doesn't fix is usually taken from those bands, and is only rough.", "Coordinates of k are in the reciprocal axes of the conventional cell."], "structure": {"cell": {"a": 7.553, "b": 10.212, "c": 10.552, "alpha": 69.71, "beta": 73.89, "gamma": 77.48}, "sites": [["C", "2i", 0.0114, 0.1683, 0.2503], ["C", "2i", 0.0287, 0.4195, 0.3877], ["C", "2i", 0.0383, 0.0789, 0.6205], ["C", "2i", 0.0858, 0.0255, 0.2906], ["C", "2i", 0.2422, 0.0426, 0.6171], ["C", "2i", 0.2407, 0.5067, 0.9476], ["C", "2i", 0.2771, 0.9944, 0.2385], ["C", "2i", 0.2836, 0.2372, 0.1125], ["C", "2i", 0.3877, 0.8534, 0.2668], ["H", "2i", 0.1147, 0.6018, 0.2533], ["H", "2i", 0.1337, 0.7991, 0.7077], ["H", "2i", 0.135, 0.4727, 0.9187], ["H", "2i", 0.1821, 0.4459, 0.6845], ["H", "2i", 0.1801, 0.5487, 0.0342], ["H", "2i", 0.1804, 0.8723, 0.0182], ["H", "2i", 0.1998, 0.0298, 0.9345], ["H", "2i", 0.2416, 0.6117, 0.5796], ["H", "2i", 0.23, 0.2691, 0.4628], ["H", "2i", 0.2747, 0.9476, 0.6986], ["H", "2i", 0.3207, 0.0278, 0.5177], ["H", "2i", 0.2899, 0.4712, 0.3264], ["H", "2i", 0.3128, 0.5844, 0.8592], ["H", "2i", 0.311, 0.7781, 0.2597], ["H", "2i", 0.2929, 0.1288, 0.6294], ["H", "2i", 0.4076, 0.8159, 0.3733], ["H", "2i", 0.4772, 0.1461, 0.8051], ["H", "2i", 0.5114, 0.0832, 0.1086], ["O", "2i", 0.2721, 0.938, 0.9696], ["N", "2i", 0.0331, 0.8013, 0.453], ["N", "2i", 0.0887, 0.291, 0.4678], ["N", "2i", 0.1061, 0.2721, 0.1641], ["N", "2i", 0.1483, 0.5414, 0.618], ["N", "2i", 0.1554, 0.5057, 0.3173], ["N", "2i", 0.3686, 0.1029, 0.1524], ["S", "2i", 0.4179, 0.3601, 0.9893], ["Cl", "2i", 0.0632, 0.2321, 0.8634], ["Cl", "2i", 0.4802, 0.6958, 0.6107]], "relaxed_in": "r²SCAN+rVV10", "starting_structure": "a measured one from the Crystallography Open Database"}, "values": {"band_gap_eV": 3.36, "gap_type": "indirect", "valence_top_at": "zone-boundary point k = (0.5, 0.5, 0.5)", "conduction_bottom_at": "zone-boundary point k = (0.5, 0, 0.5)", "least_direct_gap_eV": 3.43, "least_direct_gap_at": "near k = (0.36, −0.21, 0.4)", "band_gap_with_spin_orbit_eV": 3.36}, "ground_state": {"method": "r²SCAN+rVV10", "program": "dft", "energy_above_hull_meV_per_atom": 176, "band_gap_eV": 2.6, "magnetic_order": "none"}, "notes_on_the_results": {"notes": ["Spin–orbit coupling doesn't change the gap in r²SCAN on this structure, and so is taken not to change HSE06's.", "The remaining notes are on the crystal's structure and ground state.", "Its volume ends 6% smaller than in the measured structure from which it began. The calculation leaves out thermal and zero-point expansion."]}, "run_times": {"this_property": ["HSE06 single point with band energies (74 atoms, 12 k-points, bands at 8 k-points): 66 s on 32 vCPUs (Intel Xeon).", "r²SCAN single point, 2 runs (74 atoms): 8 s (12 k-points) and 25 s (60 k-points) on 16 vCPUs (Intel Xeon).", "r²SCAN single point with band energies, 3 runs (74 atoms, 12 k-points): from 15 s (bands at 30 k-points) to 39 s (bands at 68 k-points) on 16 vCPUs, summing to 83 s.", "r²SCAN+SOC single point with band energies (74 atoms, 12 k-points, with a search for the band edges over many further k-points): 22 s on 16 vCPUs (AMD EPYC).", "Together these used 72 vCPU-minutes.", "Of these, the runs added for a study of the band edges with spin–orbit coupling (methods run: r²SCAN, r²SCAN+SOC) used 37 vCPU-minutes.", "A calculation may also rest on runs that weren't added for it."]}}